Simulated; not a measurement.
{"material": "amorphous SiO₂/largely crystalline HfO₂ with an oxide layer of 50% Li and 50% Lu", "family": "dipole layers between amorphous silica and largely crystalline hafnia", "design": {"dopant": "Li", "codopant": "Lu", "share": 50}, "added_cations_1e14_per_cm2": {"Li": 3.63, "Lu": 3.63}, "method": "Learned potentials made this structure. NEP89 quenched the two films, and PET-MAD relaxed them, and then, with every mass set to 25 u, melted the middle of the stack at 5000 K, held it at 3200 K for 4.5 ps, cooled it to 1400 K in 9 ps and then to 100 K, and relaxed it. r²SCAN at 500 eV (PAW, Γ point, dipole correction) then relaxed it for up to 12 steps, towards 0.12 eV/Å. Atoms tagged 0 stayed where the potentials put them, and those tagged 2 moved as one body. The undoped stacks' and crystalline oxides' values were calculated beforehand in the DFT code, with the same PAW files. A threshold shift is the vacuum step of a blank, which is the same stack with a layer of HfO₂, less this stack's.", "check_against_measurements": "This method missed its check: for six elements, differences between mean shifts were 0.32 V off, where 0.25 was allowed and predicting no change gives 0.44. That supports a large change's direction, and not its size. The other quantities are unchecked. No measured shift was compared for Li. No measured shift was compared for Lu.", "limits": "There is no silicon channel, gate metal or fixed charge, and the layer was put at the interface by hand. The potentials have no explicit long-range electrostatics. PET-MAD's energies favour large dipoles more than r²SCAN's do, so it probably exaggerates differences between layers. The slab's free faces can set its gap. The melt's height is fixed by an assumed volume for each oxide, which the added thickness mostly repeats.", "note": "This is one small glass. Its step scatters from glass to glass by 0.6 to 1.2 V, depending on the layer, so only the mean of many is a prediction. A state's shares are as the DFT code divides it among the atoms, and another division would give other shares.", "zero_of_the_shifts": "The blank only adds HfO₂ to HfO₂, which should shift nothing, yet its vacuum step lies 0.26 ± 0.05 V from that of the stack with no layer, for an unknown cause. So the zero of these shifts is unsure by about that much, and those from the blank were mostly more negative than the measured ones.", "threshold_shift_of_all_cells_V": {"mean": -0.632, "standard_error": 0.084, "cells": 128, "mean_from_the_stack_with_no_layer": -0.367}, "r2SCAN": {"vacuum_step_hafnia_less_silica_eV": -1.718, "slab_gap_eV": 3.348, "highest_filled_state_shares": {"Si": 0.05, "O": 0.93, "Hf": 0.0, "Lu": 0.0, "Li": 0.02}, "lowest_empty_state_shares": {"Si": 0.0, "O": 0.43, "Hf": 0.52, "Lu": 0.04, "Li": 0.01}, "threshold_shift_V": -0.134, "largest_force_left_eV_per_angstrom": 0.202, "dopants": {"Li": {"effective_coordination_number": 2.76, "oxygen_bond_angstrom": 1.921, "share_of_its_oxygens_on_Si": 0.83, "share_of_its_oxygens_on_Hf": 0.33}, "Lu": {"effective_coordination_number": 5.23, "oxygen_bond_angstrom": 2.191, "share_of_its_oxygens_on_Si": 0.68, "share_of_its_oxygens_on_Hf": 0.47}}, "Si_O_Si_bridges": 38, "oxygens_on_one_Si": 20, "O_O_bonds": 0}, "structure_from_the_learned_potentials": {"cell_angstrom": [10.5, 10.5, 28.0], "elements": "Si Si Si O O O O O Si O O O O O O O O O Si O Si O O O Si O O O O O Si O Si O O Si Si O Si Si Si O O O Si O O O Si O O Si O Si Si O O O O O O O O Si O O O Si Si O Si Si Hf O O Hf Hf O Hf O O O O O O Hf O Hf O Hf Hf O O Hf Hf O O O O Hf O O Hf O O O O Hf Hf Hf O Hf O O O O O Hf O O O O O Hf O Hf Hf O Hf O O O Hf O Hf O O O O O Hf O O O O Lu Lu O Li Lu Li O Lu Li Li O O O O O", "tags": "1010001100100101101101001010101101011000111101100110110100011001010110001221222122211212222212121222111211211122111121211121212211112222212111211111111111111111", "positions_angstrom": [[5.278, 7.514, 11.365], [5.356, 6.507, 5.781], [5.811, 1.087, 8.88], [4.18, 5.397, 5.62], [1.628, 4.806, 5.549], [1.114, 8.47, 7.715], [5.335, 1.248, 10.421], [5.36, 3.228, 12.066], [8.049, 5.33, 5.993], [6.78, 2.412, 8.446], [1.323, 8.17, 13.303], [6.089, 2.103, 5.929], [2.906, 4.525, 7.845], [5.192, 8.838, 16.81], [0.042, 10.028, 5.917], [7.892, 4.648, 12.276], [6.404, 6.377, 19.136], [6.75, 5.894, 5.188], [3.046, 5.545, 9.092], [8.686, 6.93, 11.727], [1.043, 8.726, 6.123], [5.342, 8.012, 9.813], [2.514, 9.02, 5.564], [9.442, 9.755, 8.249], [0.645, 1.781, 9.393], [4.476, 9.098, 7.467], [3.753, 7.276, 12.088], [7.927, 3.803, 6.502], [2.946, 9.556, 11.57], [8.487, 1.21, 6.698], [8.928, 5.374, 11.287], [1.962, 0.965, 9.91], [0.017, 8.71, 8.873], [10.403, 4.947, 11.716], [3.513, 2.834, 5.908], [2.33, 0.549, 11.44], [10.146, 10.496, 11.26], [0.571, 7.324, 5.463], [4.574, 1.642, 6.281], [4.758, 7.742, 8.301], [5.019, 4.705, 15.538], [9.85, 1.22, 10.248], [6.624, 10.284, 8.631], [3.454, 9.052, 14.184], [0.358, 5.767, 5.902], [0.823, 3.315, 9.793], [0.349, 9.269, 10.353], [5.62, 6.753, 7.364], [9.351, 6.058, 8.428], [1.663, 5.698, 9.947], [8.805, 5.124, 9.651], [4.083, 9.208, 5.887], [3.333, 1.57, 12.117], [1.204, 4.455, 10.914], [9.804, 0.37, 7.121], [9.585, 7.452, 9.164], [4.896, 7.964, 5.162], [0.142, 5.61, 7.523], [4.504, 1.344, 7.885], [0.884, 0.466, 12.256], [4.147, 4.943, 10.069], [0.369, 1.413, 7.825], [4.37, 0.25, 5.463], [4.971, 1.682, 11.949], [9.456, 5.36, 5.166], [6.219, 8.227, 12.469], [3.315, 7.041, 8.468], [2.845, 8.479, 12.789], [8.481, 9.978, 15.746], [8.207, 6.273, 7.314], [3.06, 4.377, 6.221], [7.349, 2.369, 6.91], [6.56, 7.498, 17.398], [10.004, 5.158, 22.782], [6.507, 7.965, 22.837], [8.291, 10.104, 18.768], [1.258, 9.116, 22.406], [10.006, 10.408, 22.783], [8.255, 3.866, 22.411], [6.0, 3.448, 15.831], [1.256, 7.646, 21.016], [1.254, 5.122, 20.824], [3.005, 5.159, 22.777], [4.339, 3.285, 17.982], [5.29, 5.817, 16.83], [3.006, 1.283, 21.307], [8.93, 9.903, 12.091], [8.258, 9.115, 22.41], [6.503, 2.716, 22.838], [6.505, 1.279, 21.313], [1.255, 3.866, 22.405], [8.253, 2.395, 21.024], [3.012, 0.882, 15.421], [3.007, 6.532, 21.307], [8.309, 4.814, 18.713], [4.764, 10.372, 20.825], [6.612, 8.928, 18.907], [3.007, 7.969, 22.833], [4.761, 5.123, 20.826], [4.756, 3.866, 22.408], [2.979, 1.012, 18.936], [5.565, 0.698, 13.068], [1.412, 9.91, 18.66], [8.256, 7.645, 21.021], [8.278, 6.245, 17.285], [1.082, 0.803, 17.117], [8.255, 5.119, 20.827], [4.803, 5.055, 18.741], [10.026, 7.453, 17.454], [7.096, 6.3, 13.161], [4.758, 7.647, 21.019], [10.004, 1.28, 21.31], [4.98, 0.947, 17.058], [9.901, 1.029, 19.211], [8.326, 7.196, 14.406], [6.655, 1.01, 19.084], [8.255, 10.37, 20.828], [6.339, 2.479, 17.542], [6.505, 5.156, 22.784], [1.418, 3.347, 17.379], [7.162, 10.131, 14.902], [2.978, 5.838, 19.093], [1.254, 10.372, 20.823], [10.098, 2.232, 17.676], [10.009, 7.968, 22.833], [4.816, 10.0, 18.569], [4.76, 9.116, 22.408], [1.254, 2.395, 21.016], [1.164, 4.99, 18.662], [5.466, 5.504, 14.176], [1.099, 8.678, 16.938], [10.05, 3.745, 19.056], [6.507, 6.53, 21.311], [4.756, 2.397, 21.018], [10.005, 6.531, 21.309], [6.506, 10.406, 22.786], [3.007, 10.409, 22.776], [6.538, 3.861, 18.995], [3.004, 2.718, 22.831], [8.334, 3.21, 17.333], [2.983, 1.982, 17.082], [3.135, 8.976, 18.806], [10.006, 2.718, 22.835], [10.003, 8.945, 18.915], [3.485, 4.243, 15.471], [9.673, 8.19, 13.16], [1.54, 9.818, 15.199], [8.296, 8.745, 16.906], [7.734, 9.074, 9.074], [4.106, 4.835, 12.284], [1.837, 4.922, 15.746], [5.865, 6.012, 11.456], [4.973, 10.377, 14.974], [5.944, 4.175, 10.333], [7.045, 10.03, 12.813], [2.216, 4.09, 12.066], [0.767, 5.94, 16.958], [8.653, 0.671, 16.919], [9.844, 9.721, 14.915], [10.058, 6.295, 19.179]]}, "structure_after_r2SCAN": {"cell_angstrom": [10.5, 10.5, 28.0], "elements": "Si Si Si O O O O O Si O O O O O O O O O Si O Si O O O Si O O O O O Si O Si O O Si Si O Si Si Si O O O Si O O O Si O O Si O Si Si O O O O O O O O Si O O O Si Si O Si Si Hf O O Hf Hf O Hf O O O O O O Hf O Hf O Hf Hf O O Hf Hf O O O O Hf O O Hf O O O O Hf Hf Hf O Hf O O O O O Hf O O O O O Hf O Hf Hf O Hf O O O Hf O Hf O O O O O Hf O O O O Lu Lu O Li Lu Li O Lu Li Li O O O O O", "tags": "1010001100100101101101001010101101011000111101100110110100011001010110001221222122211212222212121222111211211122111121211121212211112222212111211111111111111111", "positions_angstrom": [[5.565, 7.486, 11.227], [5.356, 6.507, 5.781], [5.889, 0.94, 8.693], [4.18, 5.397, 5.62], [1.628, 4.806, 5.549], [1.114, 8.47, 7.715], [5.58, 0.747, 10.256], [5.672, 3.019, 11.498], [8.049, 5.33, 5.993], [6.78, 2.412, 8.446], [1.619, 7.98, 13.059], [6.089, 2.103, 5.929], [2.906, 4.525, 7.845], [5.961, 8.626, 16.372], [0.042, 10.028, 5.917], [8.095, 4.541, 12.294], [7.348, 6.228, 18.631], [6.75, 5.894, 5.188], [3.138, 5.532, 9.068], [9.112, 6.734, 11.824], [1.043, 8.726, 6.123], [5.512, 8.064, 9.71], [2.514, 9.02, 5.564], [9.442, 9.755, 8.249], [0.853, 1.699, 9.354], [4.476, 9.098, 7.467], [4.059, 7.102, 11.895], [7.927, 3.803, 6.502], [3.201, 9.346, 11.282], [8.487, 1.21, 6.698], [9.184, 5.164, 11.304], [2.169, 0.808, 9.748], [0.017, 8.71, 8.873], [10.597, 4.546, 11.708], [3.513, 2.834, 5.908], [2.652, 0.366, 11.233], [10.459, 10.412, 11.267], [0.571, 7.324, 5.463], [4.574, 1.642, 6.281], [4.758, 7.742, 8.301], [5.719, 4.412, 15.239], [10.125, 1.184, 10.331], [6.721, 10.279, 8.092], [3.83, 8.955, 13.844], [0.358, 5.767, 5.902], [1.192, 3.199, 9.755], [0.544, 9.206, 10.294], [5.62, 6.753, 7.364], [9.351, 6.058, 8.428], [1.839, 5.626, 10.048], [8.965, 5.066, 9.663], [4.083, 9.208, 5.887], [3.681, 1.364, 11.918], [1.476, 4.298, 10.935], [9.804, 0.37, 7.121], [9.543, 7.471, 9.15], [4.896, 7.964, 5.162], [0.142, 5.61, 7.523], [4.504, 1.344, 7.885], [1.28, 0.326, 12.187], [4.403, 4.96, 9.851], [0.369, 1.413, 7.825], [4.37, 0.25, 5.463], [5.311, 1.474, 11.682], [9.456, 5.36, 5.166], [6.466, 8.218, 12.36], [3.315, 7.041, 8.468], [3.122, 8.301, 12.541], [9.102, 10.041, 15.445], [8.207, 6.273, 7.314], [3.06, 4.377, 6.221], [7.349, 2.369, 6.91], [7.463, 7.362, 16.744], [10.898, 5.036, 22.36], [7.401, 7.842, 22.415], [9.11, 9.98, 18.386], [2.151, 8.994, 21.984], [10.9, 10.286, 22.361], [9.148, 3.743, 21.989], [6.82, 3.249, 15.403], [2.15, 7.524, 20.594], [2.148, 4.999, 20.402], [3.898, 5.036, 22.356], [5.305, 3.102, 17.653], [6.122, 5.6, 16.386], [3.9, 1.16, 20.886], [9.275, 9.765, 12.088], [9.151, 8.993, 21.989], [7.396, 2.593, 22.416], [7.398, 1.157, 20.891], [2.149, 3.744, 21.984], [9.147, 2.272, 20.602], [3.805, 0.822, 15.05], [3.9, 6.41, 20.886], [9.168, 4.766, 18.274], [5.658, 10.249, 20.403], [7.465, 8.782, 18.391], [3.9, 7.846, 22.411], [5.655, 5.0, 20.404], [5.65, 3.743, 21.986], [3.772, 0.964, 18.536], [6.031, 0.664, 12.848], [2.245, 9.914, 18.23], [9.15, 7.523, 20.6], [9.253, 6.196, 16.848], [1.843, 0.806, 16.66], [9.148, 4.996, 20.406], [5.74, 4.903, 18.336], [10.928, 7.414, 17.108], [7.338, 6.276, 13.01], [5.652, 7.524, 20.598], [10.897, 1.157, 20.888], [5.824, 0.777, 16.659], [10.778, 0.937, 18.787], [8.294, 7.232, 14.502], [7.496, 0.88, 18.722], [9.148, 10.247, 20.406], [7.29, 2.29, 17.11], [7.399, 5.034, 22.363], [2.244, 3.298, 17.012], [7.783, 10.12, 14.602], [3.898, 5.701, 18.685], [2.148, 10.249, 20.402], [10.934, 2.225, 17.308], [10.902, 7.845, 22.412], [5.671, 9.842, 18.14], [5.653, 8.994, 21.986], [2.147, 2.272, 20.594], [2.057, 4.935, 18.255], [5.768, 5.251, 13.838], [1.88, 8.71, 16.497], [10.908, 3.695, 18.68], [7.401, 6.407, 20.89], [5.65, 2.274, 20.596], [10.898, 6.408, 20.887], [7.4, 10.284, 22.364], [3.901, 10.286, 22.354], [7.473, 3.702, 18.56], [3.897, 2.596, 22.41], [9.234, 3.232, 16.856], [3.864, 1.987, 16.646], [3.94, 8.919, 18.38], [10.9, 2.595, 22.413], [10.87, 8.872, 18.562], [4.224, 3.801, 15.363], [9.974, 8.092, 13.202], [2.123, 9.972, 14.82], [9.174, 8.748, 16.538], [7.682, 8.943, 8.599], [4.534, 4.676, 11.971], [2.561, 4.665, 15.408], [6.248, 6.029, 11.232], [5.565, 10.113, 14.653], [6.083, 3.827, 9.726], [7.488, 10.034, 12.571], [2.568, 4.02, 12.051], [1.688, 5.922, 16.567], [9.208, 0.728, 16.606], [10.447, 9.814, 14.6], [10.966, 6.224, 18.787]]}, "run_times": ["melt and quench of 2 cells with the learned potential PET-MAD, 64 runs (160 atoms): 1,886 to 5,383 s each on 4 vCPUs (AMD EPYC, Intel Xeon).", "r²SCAN relaxation, 128 runs (160 atoms): 102 to 1,441 s each on 16 vCPUs (AMD EPYC, Intel Xeon).", "HSE06 single point, 4 runs (160 atoms): 375 to 519 s each on 16 vCPUs (AMD EPYC)."]}